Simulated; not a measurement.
{"formula": "TlFe2S2", "space_group": "Cmcm", "property": "altermagnetism and spin splitting", "method": {"name": "r²SCAN", "program": "dft", "known_error": "Its classing of a given order agreed with a second analysis for all 137 antiferromagnets in our tests, so it is as sure as the calculated order and structure."}, "notes": ["The values leave out spin–orbit coupling.", "The remaining notes are on the crystal's structure and ground state.", "In square sheets of Fe in tetrahedra, r²SCAN gives moments that are too large, and often a gap. Real crystals with such sheets are mostly metals, with smaller moments or, as in FeSe and LiFeAs, no magnetic order.", "r²SCAN can choose the wrong magnetic order, or give one to a crystal that really has none.", "r²SCAN puts the magnetic metals Cr, Fe and Co too low in energy beside many of their compounds, so this crystal's energy above the hull may be too high."], "caution": "The crystal's structure or ground state is in some doubt; see the notes after the results.", "structure": {"cell": {"a": 5.352, "b": 13.773, "c": 5.327}, "sites": [["Tl", "4c", 0, 0.2444, 0.25], ["Fe", "8e", 0.2325, 0, 0], ["S", "4c", 0, 0.5935, 0.25], ["S", "4c", 0, 0.8894, 0.25]], "relaxed_in": "r²SCAN", "starting_structure": "a calculated one from the Materials Project"}, "values": {"is_altermagnet": false, "largest_spin_moment_within_a_sphere_μB": 2.94}, "ground_state": {"method": "r²SCAN", "program": "dft", "energy_above_hull_meV_per_atom": 19, "magnetic_order": "antiferromagnetic", "kind_of_order_is_decided_in_this_method": false}, "notes_on_the_results": {"notes": ["In the calculated order, spins are parallel out to 2.66 Å, and opposed in all of the Fe–Fe pairs at 2.86 Å and in none at 3.65 Å. The real crystal's pattern can be another.", "It isn't an altermagnet, since a translation takes one spin's atoms to the other's, which makes the two spins' bands the same at every k-point. None of the orders that were searched is one.", "The remaining notes are on the crystal's structure and ground state.", "The crystal's relaxation began in space group I4/mmm with 5 atoms in the primitive cell, and didn't keep that symmetry.", "The magnetic order is undecided, since the states that were compared may fill their orbitals differently.", "Against the structure on which the magnetic orders were first compared, the lowest one's relaxation strains the crystal by up to 2.0% and shifts atoms by up to 0.16 Å."]}}